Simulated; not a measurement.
{"formula": "Ba4Si23", "space_group": "Pm-3n", "property": "dilute substitutional solute", "of": {"solute": "Sn"}, "method": {"name": "r²SCAN supercell, relaxed in a fixed cell and corrected for its strain", "program": "dft", "known_error": "In pure non-magnetic metals, plain r²SCAN missed 22 measured heats of solution by 0.13 eV on average and up to 0.5, 32 changes of volume by 0.6 Å³ and up to 3.8, with transition metals' the worst, and 18 bindings with a vacancy by 0.07 eV and up to 0.2, and all three heats at saturation were 0.3 to 0.7 eV too high; no compound was checked."}, "notes": ["One atom of Sn took the place of one of Ba or Si in a supercell of 54 atoms that repeats every 10.4 Å, and the atoms were relaxed in the fixed cell. Each of five unlike sites was calculated.", "An element's sites are numbered in the order in which the structure lists them.", "The remaining notes are on the crystal's structure and ground state.", "The measured crystal that matches it was made under high pressure, and may be only metastable at normal pressure."], "values": {"replaces": "Ba", "site": ["Ba", "2a", 0, 0, 0], "heat_of_solution_from_its_element_eV": -0.78, "chemical_potential_of_the_replaced_atom_for_that_heat_from_its_element_eV": -1.37, "heat_of_solution_at_saturation_eV": -0.42, "change_of_volume_Å3_per_solute_atom": -7.5}, "structure": {"cell": {"a": 10.354}, "sites": [["Ba", "2a", 0, 0, 0], ["Ba", "6c", 0.25, 0, 0.5], ["Si", "6d", 0.25, 0.5, 0], ["Si", "16i", 0.1854, 0.1854, 0.1854], ["Si", "24k", 0, 0.1211, 0.3065]], "relaxed_in": "r²SCAN", "starting_structure": "a measured one from the Crystallography Open Database"}, "ground_state": {"method": "r²SCAN", "program": "dft", "energy_above_hull_meV_per_atom": 71, "magnetic_order": "none"}, "notes_on_the_results": {"notes": ["Its heat of solution on Ba1 is −0.78 eV, counted from grey Sn (space group Fd-3m), so dissolving it gives off heat. By these energies the host lies above a mixture of other phases, and so can't grow in equilibrium. The conditions that those would set stand in for its growth, with a chemical potential, counted from the element at 0 K, of −1.37 eV for Ba. The heat would be 0.35 eV on Si3, 0.36 eV on Si1, 0.39 eV on Ba2 and 0.66 eV on Si2. At saturation the heat on Ba1 is −0.42 eV, with chemical potentials, counted from the elements at 0 K, of −0.36 eV for Sn and −1.37 eV for Ba, in equilibrium with elemental Si, solid BaSi₂ from the Materials Project and solid BaSn₂ from the Materials Project. With little or no cost even then, it may dissolve far beyond the dilute limit, or form a compound that isn't listed. The host lies 71 meV per atom above its competing phases of other formulas, and is taken as level with them for the chemical potentials, which is a convention: setting them by the host and some of those phases could move a heat by many times that much. r²SCAN puts grey tin about 0.1 eV too low beside the metal, which raises a heat that is counted from it.", "With the Sn on Ba1, relaxing moves the nearest atoms: 20 Si by 0.06 Å inwards. The Sn stays on the site, and as nearest neighbours has 20 Si at 3.27 to 3.36 Å. By the cell's stress and the host's bulk modulus, each atom of Sn would shrink the crystal by 7.5 Å³, or 37% of a mean atom's volume. This state has no moments, and no run started with one on the solute.", "On Si3 the Sn would change the volume by +14.3 Å³, and has 4 Si at 2.61 to 2.70 Å. On Si1 it would change the volume by +14.3 Å³, and has 4 Si at 2.59 Å. On Ba2 it would change the volume by −8.7 Å³, and has 24 Si at 3.43 to 3.99 Å. On Si2 it would change the volume by +13.5 Å³, and has 4 Si at 2.49 to 2.59 Å.", "No site between the atoms was calculated. Each cell was relaxed again after the Sn had been pushed 0.3 Å off its place, so that no symmetry could hold it. That gained no more than 0.02 eV. A lower form may still have been missed. Zero-point motion and the entropy of vibrations are left out."]}, "run_times": {"this_property": ["Choice of a supercell: 2 s on 16 vCPUs (AMD EPYC).", "r²SCAN single point, 8 runs (54 atoms, 128 k-points): 19 to 94 s each on 16 vCPUs, summing to 5.4 min.", "r²SCAN relaxation in a fixed cell, 15 runs (54 atoms, 3×3×3 k-mesh): from 10 s (4 steps) to 2.0 min (7 steps) on 16 vCPUs, summing to 9.1 min.", "Together these used 3.9 vCPU-hours.", "Its runs, timed or not, include those on the perfect crystal, but not any shared ones behind its elements' energies and its competing phases."]}}